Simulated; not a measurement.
{"formula": "Cu3Ag", "space_group": "Pm-3m", "property": "phonon spectrum", "method": {"name": "harmonic phonons by finite displacements in r²SCAN", "program": "The DFT code for the forces and phonopy 4.13 for the interpolation, with our own scripts for the force constants and sums", "known_error": "In our tests on crystals that r²SCAN makes metals without moments, the entropy at 298 K was typically 2% from the measured one and at worst 13% too low (13 crystals), the highest optical frequency at Γ, without any longitudinal shift, typically 4% and at worst 14% (14), and the zone's boundary wasn't tested."}, "notes": ["The force constants are from frozen waves at 5 distinct wavevectors, on a superlattice that is at least 10 Å across.", "The electrons are smeared by 0.15 eV, which weakens any anomaly that comes from the Fermi surface.", "The sums over the modes are given whether or not the crystal survives to each temperature, and leave out anharmonicity, thermal expansion and the electrons' part.", "The k-points can move a metal's low modes far: in our tests a denser mesh raised one by half in one metal, and made a large imaginary one real in another.", "An instability that the Fermi surface causes between the calculated wavevectors could be missed, as could a weak one to a uniform strain.", "The Debye temperature is that of a Debye spectrum with the same mean frequency, and can lie far from the usual one, which rests on the sound waves.", "The dispersion's lines are in the reciprocal axes of the conventional cell, and run from Γ up to the wave that doubles the primitive cell. A point with * is interpolated, which is least sure for the lowest branches, and can make a real mode imaginary."], "caution": "The crystal's structure or ground state is in some doubt; see the notes after the results.", "structure": {"cell": {"a": 3.727}, "sites": [["Cu", "3c", 0, 0.5, 0.5], ["Ag", "1a", 0, 0, 0]], "relaxed_in": "r²SCAN", "starting_structure": "an ordered model of a disordered alloy, made by putting other elements into a structure from the Materials Project or the Crystallography Open Database and relaxing it with the learned potential PET-OMat"}, "values": {"has_imaginary_modes": false, "highest_frequency_cm-1": 237, "optical_frequencies_at_gamma_cm-1": [127, 127, 127, 172, 172, 172, 225, 225, 225], "frequencies_at_zone_boundary_cm-1": {"R": [71, 71, 71, 78, 78, 141, 141, 141, 179, 237, 237, 237], "M": [79, 91, 91, 119, 142, 147, 156, 169, 169, 198, 211, 211], "X": [101, 101, 106, 106, 119, 158, 170, 178, 179, 179, 201, 201]}, "dispersion_cm-1": {"(ζ, 0, 0)": {"ζ = 0": [0, 0, 0, 127, 127, 127, 172, 172, 172, 225, 225, 225], "ζ = 1/8*": [30, 30, 47, 126, 126, 126, 172, 172, 172, 222, 222, 222], "ζ = 1/4*": [58, 58, 91, 124, 124, 124, 171, 172, 172, 212, 216, 216], "ζ = 3/8*": [83, 83, 117, 117, 118, 134, 170, 176, 176, 196, 207, 207], "ζ = 1/2": [101, 101, 106, 106, 119, 158, 170, 178, 179, 179, 201, 201]}, "(ζ, ζ, 0)": {"ζ = 0": [0, 0, 0, 127, 127, 127, 172, 172, 172, 225, 225, 225], "ζ = 1/8*": [24, 42, 73, 122, 126, 129, 169, 171, 173, 217, 220, 222], "ζ = 1/4*": [50, 81, 109, 127, 127, 130, 161, 170, 178, 204, 207, 217], "ζ = 3/8*": [72, 94, 107, 111, 132, 149, 152, 169, 187, 192, 204, 213], "ζ = 1/2": [79, 91, 91, 119, 142, 147, 156, 169, 169, 198, 211, 211]}, "(ζ, ζ, ζ)": {"ζ = 0": [0, 0, 0, 127, 127, 127, 172, 172, 172, 225, 225, 225], "ζ = 1/8*": [37, 37, 92, 121, 121, 133, 167, 172, 172, 212, 221, 221], "ζ = 1/4": [66, 66, 105, 105, 138, 156, 157, 164, 164, 193, 220, 220], "ζ = 3/8*": [76, 76, 86, 86, 103, 145, 147, 147, 172, 223, 231, 231], "ζ = 1/2": [71, 71, 71, 78, 78, 141, 141, 141, 179, 237, 237, 237]}}, "density_of_states": {"bin_width_cm-1": 20, "percent_of_modes": [0, 1, 2, 7, 12, 13, 9, 13, 16, 7, 15, 5]}, "mean_frequency_cm-1": 147, "mean_frequency_by_element_cm-1": {"Cu": 149, "Ag": 140}, "debye_temperature_of_the_mean_frequency_K": 282, "widest_gap_cm-1": 0, "zero_point_energy_meV_per_atom": 27.3, "vibrational_free_energy_meV_per_atom": {"50 K": 27, "100 K": 23, "200 K": 2, "298 K": -30, "600 K": -172, "1000 K": -419}, "vibrational_entropy_J_per_K_mol_atoms": {"50 K": 3.6, "100 K": 12.4, "200 K": 26.5, "298 K": 35.8, "600 K": 52.8, "1000 K": 65.5}, "isochoric_heat_capacity_J_per_K_mol_atoms": {"50 K": 8.0, "100 K": 17.3, "200 K": 22.6, "298 K": 23.8, "600 K": 24.7, "1000 K": 24.8}, "isochoric_specific_heat_at_298_K_J_per_g_K": 0.319, "mean_on_site_force_constant_N_per_m": {"Cu": 91, "Ag": 145}, "rms_displacement_along_one_axis_at_298_K_Å": {"Cu": 0.093, "Ag": 0.081}, "rms_displacement_along_one_axis_at_0_K_Å": {"Cu": 0.045, "Ag": 0.037}}, "ground_state": {"method": "r²SCAN", "program": "dft", "energy_above_hull_meV_per_atom": 101, "magnetic_order": "none"}, "notes_on_the_results": {"notes": ["The zone's boundary is listed only where a wave doubles the cell. The softest mode there has 65% of its kinetic energy on Ag and 35% on Cu. Ag moves furthest.", "The spectrum has no gap wider than 6 cm⁻¹.", "The remaining notes are on the crystal's structure and ground state.", "Another structure of this formula, one from OQMD in space group P4/nmm, lies 43 meV per atom below the crystal."]}, "run_times": {"this_property": ["r²SCAN single point (4 atoms, 3,456 k-points): 10 s on 4 vCPUs (AMD EPYC).", "r²SCAN single point, 8 runs: from 24 s (4 atoms, 3,456 k-points) to 99 s (16 atoms, 864 k-points) on 16 vCPUs (AMD EPYC), summing to 6.9 min.", "phonopy, phonon spectrum and thermal properties from given force constants (4 atoms): 2 s on 4 vCPUs (AMD EPYC).", "phonopy, phonon density of states from given force constants (4 atoms): 1 s on 4 vCPUs (Intel Xeon).", "phonopy, phonon dispersion from given force constants (4 atoms): 1 s on 4 vCPUs (Intel Xeon).", "Together these used 1.9 vCPU-hours."]}}